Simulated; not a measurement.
{"formula": "C14H15BrO4S", "space_group": "P-1", "property": "refractive index and optical absorption", "method": {"name": "r²SCAN+rVV10 by independent particles, moved to HSE06's gap, without excitons, local fields, phonons or spin–orbit coupling", "program": "dft", "known_error": "In our tests on three crystals of molecules or rare-gas atoms the refractive index was 6 to 9% too high, partly because their relaxed cells are denser than the measured ones."}, "notes": ["Local fields, which are strong in a molecule or a molecular ion, would lower the index most along its bonds, and can halve the birefringence, though they hardly changed a carbonate's.", "The onsets rest on HSE06's gap, which is too narrow in such crystals, and leave out excitons, which lower a real edge and so take back much of that error, or reverse it. In our two tests, that gap lay 0.3 and 0.4 eV above the measured edge of absorption.", "Coordinates of k are in the reciprocal axes of the conventional cell.", "The remaining notes are on the crystal's structure and ground state.", "In a crystal of molecules, the gap in r²SCAN+rVV10 was typically 35 to 45% narrower than by G₀W₀ in our tests."], "values": {"refractive_index_at_long_wavelengths": 1.74, "electronic_permittivity": 3.02, "refractive_index_at_589_nm": 1.78, "refractive_index_at_589_nm_by_polarisation": {"at 50° from b": 1.61, "nearly perpendicular to the ab plane": 1.78, "at 26° from a": 1.92}, "birefringence_at_long_wavelengths": 0.271, "birefringence_at_589_nm": 0.311, "abbe_number": 26, "onset_of_direct_absorption_at_1_per_μm_eV": 4.56, "onset_above_band_gap_eV": 0.06, "onset_of_direct_absorption_at_10_per_μm_eV": 4.6, "direct_absorption_at_589_nm_per_μm": 0, "efficiency_of_an_ideal_solar_cell_0.5_μm_thick_by_direct_absorption_percent": 0.0}, "structure": {"cell": {"a": 7.883, "b": 9.781, "c": 10.531, "alpha": 70.3, "beta": 82.2, "gamma": 66.19}, "sites": [["C", "2i", 0.0078, 0.3888, 0.2372], ["C", "2i", 0.0214, 0.9861, 0.3075], ["C", "2i", 0.0641, 0.9572, 0.1724], ["C", "2i", 0.0966, 0.2116, 0.2685], ["C", "2i", 0.1381, 0.0565, 0.6212], ["C", "2i", 0.1415, 0.466, 0.2058], ["C", "2i", 0.2537, 0.4774, 0.2862], ["C", "2i", 0.2922, 0.6043, 0.0694], ["C", "2i", 0.3511, 0.695, 0.9554], ["C", "2i", 0.3551, 0.5668, 0.1996], ["C", "2i", 0.4593, 0.2853, 0.8953], ["C", "2i", 0.4777, 0.7523, 0.9747], ["C", "2i", 0.4757, 0.2529, 0.4891], ["C", "2i", 0.4849, 0.6215, 0.219], ["H", "2i", 0.0559, 0.9706, 0.8941], ["H", "2i", 0.0757, 0.5877, 0.6742], ["H", "2i", 0.0887, 0.5626, 0.8466], ["H", "2i", 0.0963, 0.1837, 0.5931], ["H", "2i", 0.0945, 0.8338, 0.1867], ["H", "2i", 0.1772, 0.022, 0.5299], ["H", "2i", 0.1447, 0.9245, 0.3715], ["H", "2i", 0.1836, -0.0165, 0.1245], ["H", "2i", 0.2594, 0.0001, 0.6871], ["H", "2i", 0.3012, 0.7205, 0.8559], ["H", "2i", 0.4187, 0.6977, 0.5494], ["H", "2i", 0.4615, 0.4079, 0.6818], ["H", "2i", 0.4705, 0.1763, 0.1108], ["H", "2i", 0.4768, 0.1739, 0.4361], ["H", "2i", 0.5069, 0.8084, 0.4028], ["O", "2i", 0.0359, 0.8449, 0.7144], ["O", "2i", 0.1651, 0.5402, 0.0731], ["O", "2i", 0.258, 0.5356, 0.5108], ["O", "2i", 0.2612, 0.1322, 0.2802], ["S", "2i", 0.2493, 0.4099, 0.4632], ["Br", "2i", 0.29, 0.1995, 0.8742]], "relaxed_in": "r²SCAN+rVV10", "starting_structure": "a measured one from the Crystallography Open Database"}, "ground_state": {"method": "r²SCAN+rVV10", "program": "dft", "energy_above_hull_meV_per_atom": 220, "magnetic_order": "none"}, "notes_on_the_results": {"notes": ["Every transition is moved up by 0.87 eV, which makes the least direct gap 4.56 eV, as in HSE06. The band gap in HSE06 is 4.50 eV, and without phonons nothing is absorbed between the two.", "The transition across r²SCAN+rVV10's least direct gap, at the zone-boundary point k = (0.5, 0, −0.5), is weak: its Kane energy 2|p|²/m is 0.77 eV, as a mean over polarisations. The first transition at that point whose mean Kane energy is 1 eV or more lies 0.30 eV higher. But absorption is strong just above that gap, so the transition across the least direct gap doesn't describe the edge.", "Some polarisation reaches 1 per μm at 4.56 eV, and at 4.80 eV all of them do, a spread of 0.24 eV. The first polarisation lies at 27° from a and the last at 53° from b, 88° apart.", "Up to 12 eV, the mean ε₂, smoothed by 0.1 eV, has peaks of 3.2 at 4.9 eV, 2.5 at 5.9 eV, 1.7 at 7.6 eV and 2.4 at 9.4 eV.", "The remaining notes are on the crystal's structure and ground state.", "Its volume ends 7% smaller than in the measured structure from which it began. The calculation leaves out thermal and zero-point expansion."]}, "run_times": {"this_property": ["HSE06 single point with band energies (70 atoms, 12 k-points, bands at 6 k-points): 38 s on 32 vCPUs (AMD EPYC).", "r²SCAN+rVV10 single point with independent-particle optics (70 atoms, 36 k-points, 277 bands, k·p interpolation between the k-points): 2.0 min on 16 vCPUs (Intel Xeon).", "r²SCAN+rVV10 single point with independent-particle optics (70 atoms, 36 k-points, 1 k-point for the optics, 106 empty bands): 72 s on 16 vCPUs (Intel Xeon).", "Together these used 72 vCPU-minutes."]}}